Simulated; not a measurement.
{"formula": "TaNi4B2", "space_group": "Cmmm", "property": "electric field gradients and quadrupole couplings", "method": {"name": "r²SCAN", "program": "our DFT code", "known_error": "In our tests on 74 crystals, none a known magnet or with a U, 83 quadrupole couplings lay typically 10% from the measured ones, but small ones can be far off, and in four salts with nearly degenerate d orbitals Fe's Mössbauer splittings were mostly 1.6 to 3 times too large."}, "notes": ["The gradients are for atoms at rest. Vzz is the tensor's principal value of largest size. A coupling is the size of eQVzz/h, for the isotope's tabulated quadrupole moment Q (Stone, IAEA, INDC(NDS)-0833, 2021). A site's number counts its element's sites in the structure's order.", "Spin–orbit coupling is left out, which can move the gradients at and beside Ta. In our tests it moved some heavy elements' by next to nothing, and Bi's in Bi₂Se₃ by over half.", "The gradients are those of the magnetic state, whose order, uneven filling of the orbitals or slight distortion can give a site a gradient or an asymmetry that the structure's symmetry forbids. Where it makes a site's atoms differ, the largest is given. An NQR line leaves out the hyperfine field of that order, which would split it."], "caution": "Some of these results are doubtful; see the notes after them.", "values": {"sites": {"Ta": {"Vzz_1e21_V_per_m2": -10.1, "asymmetry": 0.17, "isotope": "181Ta", "quadrupole_coupling_size_MHz": 772, "highest_NQR_line_MHz": 165}, "Ni1": {"Vzz_1e21_V_per_m2": 0.82, "asymmetry": 0.4, "isotope": "61Ni", "quadrupole_coupling_size_MHz": 3.2, "highest_NQR_line_MHz": 1.64}, "Ni2": {"Vzz_1e21_V_per_m2": 1.57, "asymmetry": 0.41, "isotope": "61Ni", "quadrupole_coupling_size_MHz": 6.17, "highest_NQR_line_MHz": 3.17}, "B": {"Vzz_1e21_V_per_m2": -0.32, "asymmetry": 0.07, "Vzz_axis": "along b (towards a neighbouring B)", "isotope": "11B", "quadrupole_coupling_size_MHz": 0.31, "highest_NQR_line_MHz": 0.155}}}, "structure": {"cell": {"a": 3.356, "b": 12.194, "c": 3.353}, "sites": [["Ta", "2a", 0, 0, 0], ["Ni", "4i", 0, 0.3267, 0], ["Ni", "4j", 0, 0.1735, 0.5], ["B", "4j", 0, 0.4285, 0.5]], "relaxed_in": "r²SCAN", "starting_structure": "a calculated one from the Alexandria database"}, "ground_state": {"method": "r²SCAN", "program": "our DFT code", "energy_above_hull_meV_per_atom": 69, "magnetic_order": "ferromagnetic", "kind_of_order_is_decided_in_this_method": false}, "notes_on_the_results": {"notes": ["By Löwdin's projections, B's p orbital along the axis of Vzz holds 0.96 electrons, and the two across it 0.96 each on average. These counts move charge from anions to cations, so they compare only between sites with like neighbours, and to about 0.03 electron. In our tests an imbalance of under 0.2 electron followed the gradient poorly.", "The gradient at Ni1 and Ni2 is less sure than the known error says. In our repeats of gradients over 0.3 × 10²¹ V/m² that passed our other checks, our DFT code's and VASP's sizes differed by over a quarter at 17 of 48 sites of Ni and 12 of 44 of Ir, against 4% of all others.", "At Ta, Ni1 and Ni2, a coarser mesh of k-points may change the gradient by up to a quarter, or by 0.04 × 10²¹ V/m² where it is small.", "The remaining notes are on the crystal's structure and ground state.", "The magnetic order is undecided, since the lowest states are too close to rank with confidence. DFT often gives a metal weak moments that the real one lacks, so this one's may not be real."]}, "run_times": {"this_property": ["Our DFT code, r²SCAN single point with electric field gradients, 2 runs (7 atoms, spin-polarised): 65 s (2,700 k-points) and 2.1 min (5,760 k-points) on 16 vCPUs (Intel Xeon).", "Our DFT code, r²SCAN single point (7 atoms, 1,280 k-points, spin-polarised): 48 s on 16 vCPUs (AMD EPYC).", "Together these used 63 vCPU-minutes."]}}